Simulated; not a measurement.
{"formula": "TlAg6F12", "space_group": "R-3", "property": "refractive index and optical absorption", "method": {"name": "r²SCAN by independent particles, moved to HSE06's gap, without excitons, local fields, phonons or spin–orbit coupling", "program": "dft"}, "notes": ["Optical spectrum by independent particles, in the DFT code with r²SCAN, without excitons, local fields, phonons or spin–orbit coupling. Every transition is moved up by 0.22 eV, which makes the least direct gap 0.34 eV, as in HSE06. That is also its band gap.", "Coordinates of k are in the reciprocal axes of the conventional cell.", "The remaining notes are on the crystal's structure and ground state.", "r²SCAN can choose the wrong magnetic order, or give one to a crystal that really has none."], "caution": "Some of these results are doubtful; see the notes after them.", "values": {"refractive_index_at_589_nm": null, "onset_of_direct_absorption_at_1_per_μm_eV": null}, "structure": {"cell": {"a": 10.231, "c": 9.505}, "sites": [["Tl", "3a", 0, 0, 0], ["Ag", "18f", 0.0386, 0.2523, 0.6481], ["F", "18f", 0.012, 0.2254, 0.3954], ["F", "18f", 0.0353, 0.1941, 0.8783]], "relaxed_in": "r²SCAN", "starting_structure": "a calculated one from the Alexandria database"}, "ground_state": {"method": "r²SCAN", "program": "dft", "energy_above_hull_meV_per_atom": 18, "magnetic_order": "ferromagnetic"}, "notes_on_the_results": {"notes": ["The unshifted direct gap is under 0.15 eV. The dipoles grow as one over that gap, and a shift doesn't shrink them, so the absorption near the edge can be far too high. So none of the figures in these notes is given as a value.", "The transition across r²SCAN's least direct gap, at the zone-boundary point k = (0.5, 0, 0.5), is weak: its Kane energy 2|p|²/m is 0.04 eV, as a mean over polarisations (0.06 across c and 0.01 along c). No transition at that point up to 3.0 eV higher has a mean Kane energy of 1 eV. But absorption is strong just above that gap, from transitions at other k-points, so this one doesn't describe the edge, which is given no Kane energy.", "Averaged over polarisations, absorption reaches 1 per μm (10⁴ cm⁻¹) at 0.34 eV, which is at the band gap of 0.34 eV, and 10 per μm at 0.37 eV. At 589 nm (2.10 eV) it is 9.6 per μm.", "Up to 7 eV, the mean ε₂, smoothed by 0.1 eV, has peaks of 33 at 0.5 eV, 2.6 at 1.5 eV, 2.1 at 4.0 eV and 1.0 at 5.8 eV.", "With the ions held, the mean permittivity is 20.45 in the static limit, for a long-wave index of 4.52 and a birefringence of 2.411. At 589 nm the mean refractive index is 1.31 (1.07 across c and 1.71 along c), with a birefringence of 0.639. That photon's energy lies above the direct gap, so the index there is the real part of a complex one, and can change fast with the wavelength. The mean index rises by 0.0371 from 656 to 486 nm, for an Abbe number of 8.3, which doesn't count, since the crystal absorbs at or near those wavelengths.", "Sunlight (AM1.5G) offers 67.9 mA/cm² above the band gap of 0.34 eV, of which a film 500 nm thick on a mirror, with no reflection at its front, absorbs 65.6. With only the radiative loss of a perfect absorber with that gap, the film's efficiency would be 6.8%.", "The shift exceeds the gap that it corrects, so the strength of the absorption near the edge is uncertain. In a magnet one shift for all transitions is crude, and those within an ion's own shell, which colour many such crystals, are missing. With Tl, spin–orbit coupling could lower the edge by anything from almost nothing to about 1.2 eV, and no value from this spectrum is corrected for that. If p, d or f levels of Tl form a band edge, spin–orbit coupling mixes them, which can brighten a weak or forbidden transition, though not one that parity forbids.", "The remaining notes are on the crystal's structure and ground state.", "Without a U, the gap in r²SCAN of a compound with moments on an open d shell can be several times too narrow."], "on_the_method": {"known_error": "Our tests don't cover a spectrum that fails its checks."}}, "run_times": {"this_property": ["HSE06 single point with band energies, 2 runs (19 atoms, 3×3×3 k-mesh, spin-polarised): 46 s (bands at 4 k-points) and 47 s (bands at 9 k-points) on 16 vCPUs (AMD EPYC).", "PBEsol+U single point, 2 runs (19 atoms, 3×3×3 k-mesh, spin-polarised): 6 s each on 4 vCPUs.", "PBEsol+U search for the lowest filling of the orbitals (19 atoms, 3×3×3 k-mesh, spin-polarised, light settings): 32 s on 4 vCPUs (Intel Xeon 6975P-C).", "HSE06 single point with band energies (19 atoms, 3×3×3 k-mesh, bands at 4 k-points, spin-polarised): 81 s on 16 vCPUs (AMD EPYC 9R45).", "r²SCAN single point with independent-particle optics (19 atoms, 192 k-points, 168 bands, k·p interpolation between the k-points, spin-polarised): 98 s on 16 vCPUs (Intel Xeon).", "r²SCAN single point with independent-particle optics (19 atoms, 192 k-points, 1 k-point for the optics, 23 empty bands, spin-polarised): 61 s on 16 vCPUs (Intel Xeon).", "Together these used 92 vCPU-minutes."]}}